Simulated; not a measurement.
{"material": "amorphous SiO₂/largely crystalline HfO₂ with an oxide layer of 50% Ce and 50% Li", "family": "dipole layers between amorphous silica and largely crystalline hafnia", "design": {"dopant": "Li", "codopant": "Ce", "share": 50}, "added_cations_1e14_per_cm2": {"Ce": 3.63, "Li": 3.63}, "method": "Learned potentials made this structure. NEP89 quenched the two films, and PET-MAD relaxed them, and then, with every mass set to 25 u, melted the middle of the stack at 5000 K, held it at 3200 K for 4.5 ps, cooled it to 1400 K in 9 ps and then to 100 K, and relaxed it. r²SCAN at 500 eV (PAW, Γ point, dipole correction) then relaxed it for up to 12 steps, towards 0.12 eV/Å. Atoms tagged 0 stayed where the potentials put them, and those tagged 2 moved as one body. The undoped stacks' and crystalline oxides' values were calculated beforehand in the DFT code, with the same PAW files. A threshold shift is the vacuum step of a blank, which is the same stack with a layer of HfO₂, less this stack's.", "check_against_measurements": "This method missed its check: for six elements, differences between mean shifts were 0.32 V off, where 0.25 was allowed and predicting no change gives 0.44. That supports a large change's direction, and not its size. The other quantities are unchecked. No measured shift was compared for Ce. No measured shift was compared for Li.", "limits": "There is no silicon channel, gate metal or fixed charge, and the layer was put at the interface by hand. The potentials have no explicit long-range electrostatics. PET-MAD's energies favour large dipoles more than r²SCAN's do, so it probably exaggerates differences between layers. The slab's free faces can set its gap. The melt's height is fixed by an assumed volume for each oxide, which the added thickness mostly repeats.", "note": "This is one small glass. Its step scatters from glass to glass by 0.6 to 1.2 V, depending on the layer, so only the mean of many is a prediction. A state's shares are as the DFT code divides it among the atoms, and another division would give other shares.", "zero_of_the_shifts": "The blank only adds HfO₂ to HfO₂, which should shift nothing, yet its vacuum step lies 0.26 ± 0.05 V from that of the stack with no layer, for an unknown cause. So the zero of these shifts is unsure by about that much, and those from the blank were mostly more negative than the measured ones.", "threshold_shift_of_all_cells_V": {"mean": -0.729, "standard_error": 0.064, "cells": 121, "mean_from_the_stack_with_no_layer": -0.467}, "r2SCAN": {"vacuum_step_hafnia_less_silica_eV": -1.222, "slab_gap_eV": 0.996, "highest_filled_state_shares": {"O": 0.95, "Si": 0.0, "Hf": 0.04, "Ce": 0.0, "Li": 0.0}, "lowest_empty_state_shares": {"O": 0.04, "Si": 0.0, "Hf": 0.0, "Ce": 0.96, "Li": 0.0}, "threshold_shift_V": -0.438, "largest_force_left_eV_per_angstrom": 0.035, "dopants": {"Ce": {"effective_coordination_number": 5.06, "oxygen_bond_angstrom": 2.247, "share_of_its_oxygens_on_Si": 0.39, "share_of_its_oxygens_on_Hf": 0.67}, "Li": {"effective_coordination_number": 2.91, "oxygen_bond_angstrom": 1.953, "share_of_its_oxygens_on_Si": 0.46, "share_of_its_oxygens_on_Hf": 0.62}}, "Si_O_Si_bridges": 42, "oxygens_on_one_Si": 12, "O_O_bonds": 0}, "structure_from_the_learned_potentials": {"cell_angstrom": [10.5, 10.5, 29.0], "elements": "O O O O O O Si O O O O Si O Si O O O O O O Si Si O O O Si O O Si Si O O Si O O O Si Si O O O Si O Si O Si O O O O O Si Si Si O O Si Si O Si O Si O Si O O O Si O O O Si O Hf Hf O O Hf O Hf Hf O O Hf O O Hf O O O O O Hf Hf Hf O O O O O O Hf O Hf O O O Hf O Hf O Hf Hf Hf O O Hf O O O O O O Hf O O O O O O O O Hf O O O Hf Hf O O Hf Hf O O O Ce Ce Li O Ce Li Ce Li O O O Li O O O O O", "tags": "011100101001001010101011100101000010110010110100011001110010010011011101122211221122222221111111222122221222111221111121211112221121122121222111111111111111111111", "positions_angstrom": [[5.513, 0.102, 5.76], [9.668, 0.682, 10.068], [10.445, 5.843, 12.222], [6.353, 7.06, 10.522], [1.048, 9.253, 6.523], [4.401, 6.578, 8.648], [4.331, 3.639, 9.935], [0.268, 1.223, 5.719], [5.985, 1.249, 12.919], [9.171, 1.807, 7.705], [7.974, 6.078, 5.591], [5.466, 10.387, 13.686], [6.774, 4.021, 6.569], [9.333, 6.546, 8.332], [9.925, 1.865, 12.486], [2.059, 8.61, 8.837], [8.573, 10.106, 12.195], [5.366, 3.629, 8.65], [9.497, 6.756, 9.927], [2.837, 3.448, 9.21], [5.174, 7.631, 9.594], [8.251, 4.642, 6.369], [4.09, 4.715, 11.088], [7.598, 5.097, 11.936], [5.378, 4.217, 14.116], [6.03, 10.327, 8.774], [4.247, 4.987, 6.606], [6.25, 0.147, 10.338], [10.263, 1.562, 8.857], [2.401, 8.624, 10.394], [8.074, 7.434, 7.778], [4.642, 2.486, 6.352], [9.298, 1.867, 6.085], [9.106, 3.44, 5.647], [4.143, 9.866, 17.533], [2.879, 0.58, 6.259], [6.171, 1.482, 11.29], [0.347, 6.424, 10.801], [4.71, 0.629, 8.233], [7.489, 8.835, 5.664], [4.41, 9.76, 12.656], [4.408, 0.924, 6.643], [1.383, 7.621, 11.135], [2.85, 10.289, 12.705], [7.22, 0.104, 7.72], [4.78, 5.725, 14.004], [5.75, 8.758, 8.537], [9.016, 5.047, 7.758], [2.831, 7.26, 6.703], [1.382, 3.53, 11.537], [2.261, 10.006, 11.212], [1.318, 0.357, 6.639], [1.547, 7.996, 7.43], [1.462, 3.84, 9.953], [3.176, 5.729, 13.592], [1.186, 5.425, 9.816], [7.268, 7.373, 6.344], [4.265, 6.544, 7.026], [8.465, 3.722, 14.456], [5.257, 3.793, 7.038], [1.049, 0.831, 8.176], [6.925, 6.537, 11.976], [5.643, 7.14, 6.384], [7.098, 10.354, 6.108], [4.927, 2.349, 10.795], [3.938, 8.08, 10.589], [0.276, 7.023, 7.712], [9.018, 0.998, 11.524], [5.578, 6.639, 12.947], [0.198, 3.033, 9.354], [8.124, 0.929, 5.447], [8.177, 9.031, 13.342], [2.014, 0.897, 16.152], [0.426, 1.878, 23.123], [0.426, 7.132, 23.121], [5.679, 3.031, 23.544], [0.48, 5.992, 17.971], [9.802, 3.086, 15.754], [9.18, 8.282, 23.546], [9.177, 9.717, 22.017], [0.31, 0.69, 19.434], [9.253, 9.699, 19.901], [2.171, 8.28, 23.547], [7.426, 7.134, 23.126], [7.426, 0.628, 21.536], [3.925, 0.628, 21.534], [2.176, 4.466, 22.024], [5.677, 8.282, 23.553], [9.177, 5.84, 23.494], [5.752, 4.565, 19.888], [5.165, 7.282, 19.257], [2.008, 7.944, 16.456], [9.168, 9.78, 16.463], [2.838, 9.68, 15.837], [7.572, 0.312, 19.45], [1.019, 3.895, 16.846], [7.43, 3.354, 21.729], [3.926, 5.879, 21.539], [0.429, 5.871, 21.541], [2.847, 1.361, 13.033], [0.428, 3.345, 21.732], [3.926, 7.13, 23.125], [5.673, 0.59, 23.491], [2.175, 9.715, 22.016], [7.391, 10.207, 17.408], [0.426, 8.595, 21.723], [2.179, 5.838, 23.495], [5.678, 4.471, 22.02], [9.325, 7.954, 17.441], [4.0, 8.926, 19.303], [2.248, 9.458, 13.953], [5.676, 9.719, 22.022], [9.18, 4.469, 22.023], [7.482, 3.691, 18.886], [3.609, 4.859, 17.572], [9.108, 4.544, 19.899], [5.692, 0.886, 16.946], [5.776, 9.848, 19.897], [2.174, 3.027, 23.552], [0.278, 10.068, 17.74], [3.927, 3.353, 21.735], [4.4, 2.351, 17.48], [2.157, 4.63, 19.887], [3.974, 5.642, 19.401], [6.599, 1.88, 18.639], [9.175, 0.588, 23.49], [3.927, 8.602, 21.736], [0.426, 0.621, 21.538], [4.742, 0.041, 15.15], [1.319, 2.286, 18.789], [7.425, 5.88, 21.542], [9.103, 3.901, 17.488], [5.192, 4.021, 16.253], [9.177, 3.03, 23.549], [5.674, 5.84, 23.494], [6.736, 9.467, 13.983], [7.427, 1.884, 23.119], [0.367, 4.224, 18.903], [7.425, 8.602, 21.735], [2.175, 0.585, 23.488], [3.925, 1.88, 23.12], [2.484, 2.513, 17.081], [2.059, 9.797, 19.832], [6.279, 2.296, 15.766], [3.173, 3.597, 15.43], [9.459, 3.999, 12.58], [0.601, 7.99, 18.677], [6.803, 6.873, 20.046], [9.092, 1.752, 19.37], [2.282, 5.795, 16.013], [3.612, 6.366, 11.722], [2.69, 3.448, 13.198], [6.742, 2.893, 14.051], [2.686, 7.322, 19.13], [0.655, 3.766, 14.248], [7.71, 2.026, 11.247], [9.038, 6.064, 17.226], [9.488, 1.196, 15.941], [4.67, 6.106, 15.585], [6.64, 4.691, 17.407], [7.973, 7.62, 12.596], [9.15, 9.01, 14.623]]}, "structure_after_r2SCAN": {"cell_angstrom": [10.5, 10.5, 29.0], "elements": "O O O O O O Si O O O O Si O Si O O O O O O Si Si O O O Si O O Si Si O O Si O O O Si Si O O O Si O Si O Si O O O O O Si Si Si O O Si Si O Si O Si O Si O O O Si O O O Si O Hf Hf O O Hf O Hf Hf O O Hf O O Hf O O O O O Hf Hf Hf O O O O O O Hf O Hf O O O Hf O Hf O Hf Hf Hf O O Hf O O O O O O Hf O O O O O O O O Hf O O O Hf Hf O O Hf Hf O O O Ce Ce Li O Ce Li Ce Li O O O Li O O O O O", "tags": "011100101001001010101011100101000010110010110100011001110010010011011101122211221122222221111111222122221222111221111121211112221121122121222111111111111111111111", "positions_angstrom": [[5.513, 0.102, 5.76], [9.685, 0.664, 10.063], [10.439, 5.812, 12.204], [6.349, 7.053, 10.521], [1.048, 9.253, 6.523], [4.401, 6.578, 8.648], [4.335, 3.628, 9.934], [0.268, 1.223, 5.719], [6.022, 1.234, 12.908], [9.171, 1.807, 7.705], [7.974, 6.078, 5.591], [5.51, 10.364, 13.661], [6.774, 4.021, 6.569], [9.333, 6.546, 8.332], [9.968, 1.828, 12.488], [2.059, 8.61, 8.837], [8.619, 10.06, 12.187], [5.366, 3.629, 8.65], [9.495, 6.754, 9.928], [2.837, 3.448, 9.21], [5.174, 7.63, 9.592], [8.251, 4.642, 6.369], [4.082, 4.699, 11.091], [7.571, 5.071, 11.919], [5.372, 4.185, 14.09], [6.03, 10.327, 8.774], [4.247, 4.987, 6.606], [6.274, 0.144, 10.334], [10.263, 1.562, 8.857], [2.404, 8.616, 10.389], [8.074, 7.434, 7.778], [4.642, 2.486, 6.352], [9.298, 1.867, 6.085], [9.106, 3.44, 5.647], [4.166, 9.825, 17.491], [2.879, 0.58, 6.259], [6.205, 1.477, 11.28], [0.345, 6.424, 10.798], [4.71, 0.629, 8.233], [7.489, 8.835, 5.664], [4.472, 9.743, 12.608], [4.408, 0.924, 6.643], [1.381, 7.621, 11.135], [2.915, 10.286, 12.666], [7.22, 0.104, 7.72], [4.778, 5.693, 13.998], [5.75, 8.758, 8.537], [9.016, 5.047, 7.758], [2.831, 7.26, 6.703], [1.381, 3.502, 11.523], [2.294, 10.012, 11.186], [1.318, 0.357, 6.639], [1.547, 7.996, 7.43], [1.46, 3.835, 9.946], [3.171, 5.707, 13.613], [1.184, 5.42, 9.821], [7.268, 7.373, 6.344], [4.265, 6.544, 7.026], [8.465, 3.655, 14.425], [5.257, 3.793, 7.038], [1.049, 0.831, 8.176], [6.913, 6.521, 11.971], [5.643, 7.14, 6.384], [7.098, 10.354, 6.108], [4.971, 2.354, 10.786], [3.935, 8.061, 10.59], [0.276, 7.023, 7.712], [9.055, 0.96, 11.529], [5.573, 6.62, 12.952], [0.188, 3.036, 9.356], [8.124, 0.929, 5.447], [8.216, 8.992, 13.337], [2.05, 0.856, 16.107], [0.449, 1.866, 23.08], [0.45, 7.121, 23.078], [5.702, 3.019, 23.502], [0.531, 5.93, 17.91], [9.813, 3.036, 15.718], [9.203, 8.27, 23.503], [9.2, 9.706, 21.974], [0.352, 0.632, 19.394], [9.288, 9.665, 19.851], [2.194, 8.268, 23.504], [7.449, 7.122, 23.083], [7.449, 0.616, 21.494], [3.949, 0.616, 21.492], [2.2, 4.455, 21.981], [5.7, 8.27, 23.511], [9.2, 5.828, 23.452], [5.766, 4.548, 19.842], [5.187, 7.268, 19.25], [2.07, 7.871, 16.368], [9.21, 9.723, 16.451], [2.881, 9.647, 15.792], [7.607, 0.301, 19.411], [1.035, 3.811, 16.822], [7.453, 3.343, 21.687], [3.95, 5.868, 21.496], [0.453, 5.859, 21.499], [2.941, 1.355, 12.995], [0.451, 3.333, 21.689], [3.949, 7.119, 23.083], [5.697, 0.578, 23.448], [2.198, 9.704, 21.973], [7.442, 10.178, 17.375], [0.45, 8.583, 21.68], [2.202, 5.826, 23.453], [5.701, 4.459, 21.977], [9.337, 7.893, 17.456], [4.032, 8.913, 19.272], [2.302, 9.452, 13.906], [5.699, 9.707, 21.979], [9.203, 4.457, 21.98], [7.501, 3.676, 18.846], [3.626, 4.821, 17.547], [9.14, 4.528, 19.847], [5.721, 0.834, 16.923], [5.798, 9.844, 19.844], [2.198, 3.015, 23.51], [0.353, 9.965, 17.704], [3.95, 3.342, 21.692], [4.429, 2.304, 17.448], [2.168, 4.619, 19.84], [4.003, 5.628, 19.38], [6.645, 1.862, 18.588], [9.198, 0.576, 23.447], [3.95, 8.59, 21.694], [0.449, 0.609, 21.495], [4.767, -0.005, 15.116], [1.364, 2.231, 18.779], [7.448, 5.869, 21.499], [9.11, 3.868, 17.438], [5.216, 3.947, 16.217], [9.2, 3.018, 23.506], [5.698, 5.828, 23.451], [6.787, 9.46, 13.978], [7.45, 1.872, 23.076], [0.394, 4.151, 18.866], [7.449, 8.59, 21.692], [2.198, 0.574, 23.445], [3.949, 1.868, 23.077], [2.51, 2.445, 17.068], [2.08, 9.766, 19.802], [6.28, 2.224, 15.709], [3.185, 3.546, 15.426], [9.429, 3.968, 12.541], [0.584, 7.913, 18.719], [6.834, 6.878, 20.01], [9.146, 1.718, 19.328], [2.322, 5.758, 16.049], [3.585, 6.347, 11.716], [2.653, 3.434, 13.203], [6.74, 2.862, 14.001], [2.71, 7.302, 19.034], [0.648, 3.763, 14.235], [7.754, 2.005, 11.256], [9.083, 6.007, 17.174], [9.528, 1.144, 15.951], [4.681, 6.061, 15.584], [6.643, 4.648, 17.364], [7.976, 7.583, 12.598], [9.2, 8.947, 14.611]]}, "run_times": ["melt and quench of 2 cells with the learned potential PET-MAD, 64 runs (162 atoms): 2,129 to 5,358 s each on 4 vCPUs (AMD EPYC, Intel Xeon).", "r²SCAN relaxation, 128 runs (162 atoms): 332 to 5,263 s each on 16 vCPUs (AMD EPYC, Intel Xeon).", "HSE06 single point, 4 runs (162 atoms): 456 to 1,578 s each on 16 vCPUs (AMD EPYC, Intel Xeon)."]}